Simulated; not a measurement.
{"formula": "BaZnS2", "space_group": "Pnma", "property": "relaxed structure and formation energy", "method": {"name": "r²SCAN+rVV10", "program": "dft", "known_error": "On compounds with a large volume per atom in our tests, it missed measured formation enthalpies by 0.06 eV per atom and volumes by 1.7% on average. Its competing phases and elements may have used any of our builds. Put on one zero, their energies agreed within 0.13 meV per atom in nine of ten, but about one magnetic run in fifty ended in another state."}, "notes": ["A learned potential took the relaxation's first steps, and DFT finished it. No distortion of lower symmetry was looked for, except any that an order of spins or orbitals brings, so the crystal may be unstable against one.", "The hull is built from a list of measured and predicted phases of these elements, in the same method. Most of those were relaxed by a learned potential and then loosely by DFT, which in a few left the potential's cell as it was.", "A label such as S1 counts that element's sites, in the structure's order.", "The formation energy is relative to bcc Ba, hcp Zn and orthorhombic S₈.", "The gap in r²SCAN+rVV10 is typically 20 to 30% too narrow, by our tests."], "structure": {"cell": {"a": 7.008, "b": 4.023, "c": 13.862}, "sites": [["Ba", "4c", 0.2316, 0.25, 0.1272], ["Zn", "4c", 0.2569, 0.25, 0.8617], ["S", "4c", 0.0125, 0.25, 0.7454], ["S", "4c", 0.2553, 0.25, 0.4494]], "relaxed_in": "r²SCAN+rVV10", "before_relaxation": {"source": "a calculated one from the Open Quantum Materials Database", "space_group": "Pnma", "cell": {"a": 7.137, "b": 4.067, "c": 13.971}, "sites": [["Ba", "4c", 0.2111, 0.25, 0.1284], ["Zn", "4c", 0.2654, 0.25, 0.862], ["S", "4c", 0.0264, 0.25, 0.7404], ["S", "4c", 0.2611, 0.25, 0.4498]]}}, "values": {"formation_energy_eV_per_atom": -1.702, "energy_above_hull_meV_per_atom": 27, "cohesive_energy_eV_per_atom": 4.22, "band_gap_eV": 2.18, "gap_is_direct": true, "least_direct_gap_eV": 2.18, "density_g_per_cm3": 4.53, "volume_Å3_per_atom": 24.43, "magnetic_order": "none", "dimensions_of_bonding": 3, "is_polar": false, "nearest_neighbours_Å": {"Zn–S": 2.33, "Ba–S": 3.15}, "neighbours": {"Ba": "8 S at 3.15 to 3.82 Å and 3 Zn (1 at 3.68 and 2 at 3.82 Å) [1 more S at 4.47 Å]", "Zn": "4 S (1 at 2.33 and 3 at 2.35 Å) [ZnS₄ tetrahedron, angles 97 to 118°]", "S1": "2 Zn at 2.33 and 2.35 Å (176° apart) and 4 Ba (2 at 3.15 and 2 at 3.18 Å)", "S2": "2 Zn at 2.35 Å (118° apart) and 4 Ba (2 at 3.18, 1 at 3.50 and 1 at 3.82 Å)"}, "lowest_mixture_of_other_formulas": [{"formula": "Ba2ZnS3", "space_group": "Pnma", "share_of_atoms": 0.75, "formation_energy_eV_per_atom": -1.981, "structure_is_from": "the Materials Project"}, {"formula": "ZnS", "space_group": "F-43m", "share_of_atoms": 0.25, "formation_energy_eV_per_atom": -0.973, "structure_is_from": "the Materials Project"}], "energy_above_that_mixture_meV_per_atom": 27}, "notes_on_the_results": {"notes": ["Through its 8 S, Ba shares faces with 2 Ba, edges with 6 Ba and 7 Zn, and corners with 6 Ba and 2 Zn. Through its 4 S, Zn shares edges with 7 Ba, and corners with 2 Ba and 4 Zn (Zn–S–Zn 118 to 176°).", "Learned potentials relaxed some other structures of this formula and put them higher, and DFT didn't calculate them. The nearest is in space group Pmc2_1, and is estimated to lie about 70 meV per atom higher.", "The relaxed crystal is itself among the listed phases, one from OQMD.", "No moments survive from a start with parallel spins.", "The band gap is direct, at Γ."]}, "run_times": {"relaxation_and_ground_state": ["The learned potential PET-MAD, first guess at the structure, which DFT may not use (16 atoms): 10 s on 4 vCPUs (Intel Xeon).", "r²SCAN+rVV10 single point (16 atoms, 24 k-points, spin-polarised): 33 s on 4 vCPUs (Intel Xeon Platinum 8259CL).", "r²SCAN+rVV10 single point (16 atoms, 96 k-points): 7 s on 16 vCPUs (AMD EPYC).", "r²SCAN+rVV10 relaxation (16 atoms, 24 k-points, 5 steps): 6 s on 16 vCPUs (AMD EPYC).", "r²SCAN+rVV10 single point with band energies (16 atoms, 24 k-points, bands at 72 k-points): 95 s on 4 vCPUs (AMD EPYC 7R43).", "r²SCAN+rVV10 single point with band energies (16 atoms, 24 k-points, bands at 5 k-points): 10 s on 16 vCPUs (AMD EPYC).", "Together these used 15 vCPU-minutes."]}}